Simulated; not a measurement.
{"formula": "K2Zn(CN)4", "space_group": "Fd-3m", "property": "relaxed structure and ground state", "method": {"name": "r²SCAN0", "program": "dft", "in_general": "The crystal is relaxed with density functional theory in a plane-wave PAW code, using r²SCAN0, a hybrid of r²SCAN with a quarter of exact exchange, with spin. DFT starts from a learned potential's guess (PET-MAD or PET-OMat) where that lies near the starting structure, and from the starting structure too where the guess goes far. A few collinear magnetic orders are tried wherever a moment survives, and the relaxation keeps the starting symmetry unless such an order lowers it. All this is at 0 K, for perfectly ordered crystals, without zero-point energy, spin–orbit coupling, a Hubbard U or long-range dispersion forces. Here r²SCAN relaxes each crystal first and searches its magnetic orders. r²SCAN0 then relaxes it again on a coarser k-mesh, and its energy is corrected to the usual mesh by the change that r²SCAN shows between the two. In HSE06, where we tested it, that leaves an error of about 2 meV per atom in an insulator, and up to 20 in a metal. Where both functionals give a crystal no moments and a gap of over 0.15 eV, and r²SCAN shows that the coarser mesh displaces its structure, that is corrected in the same way."}, "structure": {"origin_choice": 2, "cell": {"a": 12.51}, "sites": [["K", "16c", 0, 0, 0], ["Zn", "8b", 0.375, 0.375, 0.375], ["C", "32e", 0.2823, 0.2823, 0.2823], ["N", "32e", 0.2291, 0.2291, 0.2291]], "relaxed_in": "r²SCAN0", "starting_structure": "a calculated one from the Materials Project", "before_relaxation": {"space_group": "Fd-3m", "origin_choice": 2, "cell": {"a": 12.698}, "sites": [["K", "16c", 0, 0, 0], ["Zn", "8b", 0.375, 0.375, 0.375], ["C", "32e", 0.2835, 0.2835, 0.2835], ["N", "32e", 0.2301, 0.2301, 0.2301]]}}, "values": {"volume_Å3_per_atom": 22.25, "density_g_per_cm3": 1.68, "formation_energy_eV_per_atom": -0.203, "band_gap_eV": 8.93, "least_direct_gap_eV": 9.01, "magnetic_order": "none"}, "notes_on_the_results": {"notes": ["Relaxed K₂Zn(CN)₄: space group Fd-3m, 22 atoms in the primitive cell, 22.25 Å³ per atom, 1.68 g/cm³", "Neighbours: K has 6 N at 2.89 Å [KN₆ octahedron, angles 79 to 101°]. Zn has 4 C at 2.01 Å [ZnC₄ tetrahedron]. C has 1 N at 1.15 Å and 1 Zn at 2.01 Å (N–C–Zn 180°). N has 1 C at 1.15 Å and 3 K at 2.89 Å.", "Formation energy: −0.203 eV per atom, from bcc K (space group Im-3m), hcp Zn (space group P6_3/mmc), graphite (space group P6_3/mmc) and N₂ molecules.", "Magnetism: no moments.", "r²SCAN had relaxed the crystal to 22.23 Å³ per atom.", "Band gap (r²SCAN0): 8.93 eV, indirect, from X to Γ. The least direct gap is 9.01 eV, at X. On this structure r²SCAN's gap is 6.63 eV, and its least direct gap is 6.70 eV."]}, "run_times": {"this_calculation": ["The learned potential PET-MAD, first guess at the structure, which DFT may not use (22 atoms): 9 s on 4 vCPUs (AMD EPYC).", "r²SCAN single point, 4 runs (22 atoms): from 5 s (2×2×2 k-mesh) to 19 s (3×3×3 k-mesh, spin-polarised) on 4 vCPUs, summing to 41 s.", "r²SCAN relaxation (22 atoms, 3×3×3 k-mesh, 5 steps): 10 s on 4 vCPUs (AMD EPYC).", "r²SCAN0 relaxation (22 atoms, 2×2×2 k-mesh, 4 steps): 24 s on 16 vCPUs (AMD EPYC).", "r²SCAN single point with band energies (22 atoms, 3×3×3 k-mesh, bands at 22 k-points): 11 s on 16 vCPUs (Intel Xeon).", "r²SCAN single point with band energies, 2 runs (22 atoms, 3×3×3 k-mesh): 17 s (bands at 11 k-points) and 32 s (bands at 18 k-points) on 4 vCPUs.", "r²SCAN0 single point (22 atoms, 16 k-points): 9 s on 16 vCPUs (AMD EPYC).", "Together these used 19 vCPU-minutes."]}}